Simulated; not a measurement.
{"series": "on several surfaces: Sn(OMe)₄ monomer binds at X–H and loses OMe as MeOH", "what_changes": "the surface", "about": "These values are gathered from the members' own records, and the series may have further members that aren't given here. A pair of members is compared in the methods that have both. The methods disagree on it if two put it in opposite orders, each by more than any stated margin, and it's otherwise too close to tell if one is within that margin. Signs are counted likewise. A percentage is null where the mean size is within the margin. Agreement between methods doesn't show that they're right.", "quantities": [{"quantity": "the barrier from the lowest earlier minimum on the surface to the saddle, in eV"}, {"quantity": "the largest rise on the whole way from the reactants to the products, any desorption included, in eV", "methods_and_checks": ["Plane-wave PAW DFT on slabs in the DFT code, with no zero-point terms. A learned potential proposed the structures, r²SCAN+rVV10 converged them, and any other method is a single point on those. This sort of step missed our check against measurements. Against 4 measured apparent activation energies, of silanes with silica's OH and of water with Al–CH₃, with zero-point terms added, r²SCAN+rVV10 was off by 0.27 eV on average (31% of their mean size), and too low in 2. On the same structures the error was 0.26 eV (30%) in HSE06-D3(BJ), 0.28 eV (33%) in rev-vdW-DF2, 0.48 eV (56%) in RPBE. Of 5 differences over 0.3 eV between those cases, r²SCAN+rVV10 had the right sign in 3, and was off by 0.45 eV (55%) on average. One reference was measured in supercritical CO₂, and one is our slope through two measured rates. No barrier of a metal precursor, or on a nitride, was checked. As a rough test of energies, one molecule's ligand exchanges in r²SCAN+rVV10 released this share of a whole cycle's measured heat, which includes the film's condensation: 72% for Al₂O₃. RPBE has no dispersion term, so can put a state that dispersion binds, as it does a large adsorbed molecule, far too high. The methods' agreement is therefore also counted without it."], "members": [{"member": "hydroxylated bixbyite In₂O₃(111), with 3.4 bridging OH per nm²", "note": "Its own record lists a doubt.", "r²SCAN+rVV10": 1.83, "HSE06-D3(BJ)": 1.65, "rev-vdW-DF2": 1.54, "RPBE": 0.91, "ωB97M-V": 1.83}, {"member": "hydroxylated rutile SnO₂(110), with 4.7 terminal OH and 4.7 bridging OH per nm²", "note": "Its own record lists a doubt.", "r²SCAN+rVV10": 1.2, "HSE06-D3(BJ)": 1.09, "rev-vdW-DF2": 1.06, "RPBE": 0.56, "ωB97M-V": 1.05}, {"member": "hydroxylated wurtzite ZnO(0001), with 5.6 bridging OH per nm²", "note": "Its own record lists a doubt.", "r²SCAN+rVV10": 1.38, "HSE06-D3(BJ)": 1.21, "rev-vdW-DF2": 1.16, "RPBE": 0.18, "ωB97M-V": 1.26}, {"member": "hydroxylated β-Ga₂O₃(010), with 5.8 terminal OH and 5.8 bridging OH per nm²", "note": "Its own record lists a doubt. Its largest rise ends at a product far above its lowest.", "r²SCAN+rVV10": 3.06, "HSE06-D3(BJ)": 2.77, "rev-vdW-DF2": 2.55, "RPBE": 0.79, "ωB97M-V": 3.03}], "agreement": {"margin": 0.03, "all methods but RPBE": {"on_each_member's_sign": {"agree": 4, "disagree": 0}, "on_each_pair's_order": {"agree": 6, "disagree": 0}}, "all methods": {"on_each_member's_sign": {"agree": 4, "disagree": 0}, "on_each_pair's_order": {"agree": 4, "disagree": 2}}, "HSE06-D3(BJ) against r²SCAN+rVV10": {"on_each_member's_sign": {"agree": 4, "disagree": 0}, "on_each_pair's_order": {"agree": 6, "disagree": 0}, "mean_difference": -0.188, "mean_absolute_difference_as_percent_of_the_mean_size": 10.0, "mean_absolute_difference_in_changes_between_members_as_percent_of_their_mean_size": 9.1}, "rev-vdW-DF2 against r²SCAN+rVV10": {"on_each_member's_sign": {"agree": 4, "disagree": 0}, "on_each_pair's_order": {"agree": 6, "disagree": 0}, "mean_difference": -0.29, "mean_absolute_difference_as_percent_of_the_mean_size": 15.5, "mean_absolute_difference_in_changes_between_members_as_percent_of_their_mean_size": 19.6}, "ωB97M-V against r²SCAN+rVV10": {"on_each_member's_sign": {"agree": 4, "disagree": 0}, "on_each_pair's_order": {"agree": 6, "disagree": 0}, "mean_difference": -0.075, "mean_absolute_difference_as_percent_of_the_mean_size": 4.0, "mean_absolute_difference_in_changes_between_members_as_percent_of_their_mean_size": 9.0}, "RPBE against r²SCAN+rVV10": {"on_each_member's_sign": {"agree": 4, "disagree": 0}, "on_each_pair's_order": {"agree": 4, "disagree": 2}, "mean_difference": -1.26, "mean_absolute_difference_as_percent_of_the_mean_size": 67.3, "mean_absolute_difference_in_changes_between_members_as_percent_of_their_mean_size": 85.7}}}, {"quantity": "the saddle's energy from the gas, in eV", "methods_and_checks": ["Plane-wave PAW DFT on slabs in the DFT code, with no zero-point terms. A learned potential proposed the structures, r²SCAN+rVV10 converged them, and any other method is a single point on those. This sort of step missed our check against measurements. Against 4 measured apparent activation energies, of silanes with silica's OH and of water with Al–CH₃, with zero-point terms added, r²SCAN+rVV10 was off by 0.27 eV on average (31% of their mean size), and too low in 2. On the same structures the error was 0.26 eV (30%) in HSE06-D3(BJ), 0.28 eV (33%) in rev-vdW-DF2, 0.48 eV (56%) in RPBE. Of 5 differences over 0.3 eV between those cases, r²SCAN+rVV10 had the right sign in 3, and was off by 0.45 eV (55%) on average. One reference was measured in supercritical CO₂, and one is our slope through two measured rates. No barrier of a metal precursor, or on a nitride, was checked. As a rough test of energies, one molecule's ligand exchanges in r²SCAN+rVV10 released this share of a whole cycle's measured heat, which includes the film's condensation: 72% for Al₂O₃. RPBE has no dispersion term, so can put a state that dispersion binds, as it does a large adsorbed molecule, far too high. The methods' agreement is therefore also counted without it."], "members": [{"member": "hydroxylated bixbyite In₂O₃(111), with 3.4 bridging OH per nm²", "note": "Its own record lists a doubt. Its saddle is very loose, or another motion's.", "r²SCAN+rVV10": -2.35, "HSE06-D3(BJ)": -2.18, "rev-vdW-DF2": -1.66, "RPBE": 0.42, "ωB97M-V": -2.33}, {"member": "hydroxylated rutile SnO₂(110), with 4.7 terminal OH and 4.7 bridging OH per nm²", "note": "Its own record lists a doubt.", "r²SCAN+rVV10": -1.5, "HSE06-D3(BJ)": -1.44, "rev-vdW-DF2": -1.12, "RPBE": 0.56, "ωB97M-V": -1.48}, {"member": "hydroxylated wurtzite ZnO(0001), with 5.6 bridging OH per nm²", "note": "Its own record lists a doubt.", "r²SCAN+rVV10": -2.65, "HSE06-D3(BJ)": -2.66, "rev-vdW-DF2": -2.2, "RPBE": -0.79, "ωB97M-V": -2.46}, {"member": "hydroxylated β-Ga₂O₃(010), with 5.8 terminal OH and 5.8 bridging OH per nm²", "note": "Its own record lists a doubt. Its largest rise ends at a product far above its lowest.", "r²SCAN+rVV10": -2.37, "HSE06-D3(BJ)": -2.15, "rev-vdW-DF2": -1.91, "RPBE": -0.07, "ωB97M-V": -2.18}], "agreement": {"margin": 0.03, "all methods but RPBE": {"on_each_member's_sign": {"agree": 4, "disagree": 0}, "on_each_pair's_order": {"agree": 5, "disagree": 1}}, "all methods": {"on_each_member's_sign": {"agree": 2, "disagree": 2}, "on_each_pair's_order": {"agree": 5, "disagree": 1}}, "HSE06-D3(BJ) against r²SCAN+rVV10": {"on_each_member's_sign": {"agree": 4, "disagree": 0}, "on_each_pair's_order": {"agree": 5, "disagree": 0, "too_close_to_tell": 1}, "mean_difference": 0.11, "mean_absolute_difference_as_percent_of_the_mean_size": 5.2, "mean_absolute_difference_in_changes_between_members_as_percent_of_their_mean_size": 23.1}, "rev-vdW-DF2 against r²SCAN+rVV10": {"on_each_member's_sign": {"agree": 4, "disagree": 0}, "on_each_pair's_order": {"agree": 5, "disagree": 0, "too_close_to_tell": 1}, "mean_difference": 0.495, "mean_absolute_difference_as_percent_of_the_mean_size": 22.3, "mean_absolute_difference_in_changes_between_members_as_percent_of_their_mean_size": 27.1}, "ωB97M-V against r²SCAN+rVV10": {"on_each_member's_sign": {"agree": 4, "disagree": 0}, "on_each_pair's_order": {"agree": 5, "disagree": 0, "too_close_to_tell": 1}, "mean_difference": 0.105, "mean_absolute_difference_as_percent_of_the_mean_size": 4.7, "mean_absolute_difference_in_changes_between_members_as_percent_of_their_mean_size": 19.6}, "RPBE against r²SCAN+rVV10": {"on_each_member's_sign": {"agree": 2, "disagree": 2}, "on_each_pair's_order": {"agree": 5, "disagree": 0, "too_close_to_tell": 1}, "mean_difference": 2.25, "mean_absolute_difference_as_percent_of_the_mean_size": 101.4, "mean_absolute_difference_in_changes_between_members_as_percent_of_their_mean_size": 85.6}}}, {"quantity": "the adsorption energy, in eV", "methods_and_checks": ["Plane-wave PAW DFT on slabs in the DFT code, with no zero-point terms. A learned potential proposed the structures, r²SCAN+rVV10 converged them, and any other method is a single point on those. This sort of step missed our check against measurements. Against 4 measured apparent activation energies, of silanes with silica's OH and of water with Al–CH₃, with zero-point terms added, r²SCAN+rVV10 was off by 0.27 eV on average (31% of their mean size), and too low in 2. On the same structures the error was 0.26 eV (30%) in HSE06-D3(BJ), 0.28 eV (33%) in rev-vdW-DF2, 0.48 eV (56%) in RPBE. Of 5 differences over 0.3 eV between those cases, r²SCAN+rVV10 had the right sign in 3, and was off by 0.45 eV (55%) on average. One reference was measured in supercritical CO₂, and one is our slope through two measured rates. No barrier of a metal precursor, or on a nitride, was checked. As a rough test of energies, one molecule's ligand exchanges in r²SCAN+rVV10 released this share of a whole cycle's measured heat, which includes the film's condensation: 72% for Al₂O₃. RPBE has no dispersion term, so can put a state that dispersion binds, as it does a large adsorbed molecule, far too high. The methods' agreement is therefore also counted without it."], "members": [{"member": "hydroxylated bixbyite In₂O₃(111), with 3.4 bridging OH per nm²", "note": "Its own record lists a doubt. In its adsorbed state a bond of the surface's own has already changed.", "r²SCAN+rVV10": -3.61, "HSE06-D3(BJ)": -3.44, "rev-vdW-DF2": -2.74, "RPBE": -0.49, "ωB97M-V": -3.6}, {"member": "hydroxylated rutile SnO₂(110), with 4.7 terminal OH and 4.7 bridging OH per nm²", "note": "Its own record lists a doubt. In its adsorbed state a bond of the surface's own has already changed.", "r²SCAN+rVV10": -1.99, "HSE06-D3(BJ)": -1.96, "rev-vdW-DF2": -1.53, "RPBE": 0.19, "ωB97M-V": -1.93}, {"member": "hydroxylated wurtzite ZnO(0001), with 5.6 bridging OH per nm²", "note": "Its own record lists a doubt. In its adsorbed state a bond of the surface's own has already changed.", "r²SCAN+rVV10": -3.35, "HSE06-D3(BJ)": -3.31, "rev-vdW-DF2": -2.83, "RPBE": -0.97, "ωB97M-V": -3.18}, {"member": "hydroxylated β-Ga₂O₃(010), with 5.8 terminal OH and 5.8 bridging OH per nm²", "note": "Its own record lists a doubt. In its adsorbed state a bond of the surface's own has already changed. Its largest rise ends at a product far above its lowest.", "r²SCAN+rVV10": -3.96, "HSE06-D3(BJ)": -3.62, "rev-vdW-DF2": -3.21, "RPBE": -0.47, "ωB97M-V": -3.83}], "agreement": {"margin": 0.03, "all methods but RPBE": {"on_each_member's_sign": {"agree": 4, "disagree": 0}, "on_each_pair's_order": {"agree": 5, "disagree": 1}}, "all methods": {"on_each_member's_sign": {"agree": 3, "disagree": 1}, "on_each_pair's_order": {"agree": 3, "disagree": 2, "too_close_to_tell": 1}}, "HSE06-D3(BJ) against r²SCAN+rVV10": {"on_each_member's_sign": {"agree": 4, "disagree": 0}, "on_each_pair's_order": {"agree": 6, "disagree": 0}, "mean_difference": 0.145, "mean_absolute_difference_as_percent_of_the_mean_size": 4.5, "mean_absolute_difference_in_changes_between_members_as_percent_of_their_mean_size": 17.2}, "rev-vdW-DF2 against r²SCAN+rVV10": {"on_each_member's_sign": {"agree": 4, "disagree": 0}, "on_each_pair's_order": {"agree": 5, "disagree": 1}, "mean_difference": 0.65, "mean_absolute_difference_as_percent_of_the_mean_size": 20.1, "mean_absolute_difference_in_changes_between_members_as_percent_of_their_mean_size": 23.7}, "ωB97M-V against r²SCAN+rVV10": {"on_each_member's_sign": {"agree": 4, "disagree": 0}, "on_each_pair's_order": {"agree": 6, "disagree": 0}, "mean_difference": 0.0925, "mean_absolute_difference_as_percent_of_the_mean_size": 2.9, "mean_absolute_difference_in_changes_between_members_as_percent_of_their_mean_size": 8.9}, "RPBE against r²SCAN+rVV10": {"on_each_member's_sign": {"agree": 3, "disagree": 1}, "on_each_pair's_order": {"agree": 3, "disagree": 2, "too_close_to_tell": 1}, "mean_difference": 2.79, "mean_absolute_difference_as_percent_of_the_mean_size": 86.5, "mean_absolute_difference_in_changes_between_members_as_percent_of_their_mean_size": 75.7}}}, {"quantity": "the reaction energy, in eV", "methods_and_checks": ["Plane-wave PAW DFT on slabs in the DFT code, with no zero-point terms. A learned potential proposed the structures, r²SCAN+rVV10 converged them, and any other method is a single point on those. This sort of step missed our check against measurements. Against 4 measured apparent activation energies, of silanes with silica's OH and of water with Al–CH₃, with zero-point terms added, r²SCAN+rVV10 was off by 0.27 eV on average (31% of their mean size), and too low in 2. On the same structures the error was 0.26 eV (30%) in HSE06-D3(BJ), 0.28 eV (33%) in rev-vdW-DF2, 0.48 eV (56%) in RPBE. Of 5 differences over 0.3 eV between those cases, r²SCAN+rVV10 had the right sign in 3, and was off by 0.45 eV (55%) on average. One reference was measured in supercritical CO₂, and one is our slope through two measured rates. No barrier of a metal precursor, or on a nitride, was checked. As a rough test of energies, one molecule's ligand exchanges in r²SCAN+rVV10 released this share of a whole cycle's measured heat, which includes the film's condensation: 72% for Al₂O₃. RPBE has no dispersion term, so can put a state that dispersion binds, as it does a large adsorbed molecule, far too high. The methods' agreement is therefore also counted without it."], "members": [{"member": "hydroxylated bixbyite In₂O₃(111), with 3.4 bridging OH per nm²", "note": "Its own record lists a doubt.", "r²SCAN+rVV10": -1.88, "HSE06-D3(BJ)": -2.03, "rev-vdW-DF2": -1.45, "RPBE": -0.27, "ωB97M-V": -1.86}, {"member": "hydroxylated rutile SnO₂(110), with 4.7 terminal OH and 4.7 bridging OH per nm²", "note": "Its own record lists a doubt.", "r²SCAN+rVV10": -1.21, "HSE06-D3(BJ)": -1.26, "rev-vdW-DF2": -0.9, "RPBE": -0.01, "ωB97M-V": -1.2}, {"member": "hydroxylated wurtzite ZnO(0001), with 5.6 bridging OH per nm²", "note": "Its own record lists a doubt. In RPBE another of its products lies lower.", "r²SCAN+rVV10": -2.14, "HSE06-D3(BJ)": -2.16, "rev-vdW-DF2": -1.72, "RPBE": -0.59, "ωB97M-V": -2.07}, {"member": "hydroxylated β-Ga₂O₃(010), with 5.8 terminal OH and 5.8 bridging OH per nm²", "note": "Its own record lists a doubt. Its largest rise ends at a product far above its lowest.", "r²SCAN+rVV10": -2.99, "HSE06-D3(BJ)": -2.79, "rev-vdW-DF2": -2.43, "RPBE": -0.66, "ωB97M-V": -2.96}], "agreement": {"margin": 0.03, "all methods but RPBE": {"on_each_member's_sign": {"agree": 4, "disagree": 0}, "on_each_pair's_order": {"agree": 6, "disagree": 0}}, "all methods": {"on_each_member's_sign": {"agree": 3, "disagree": 0, "too_close_to_tell": 1}, "on_each_pair's_order": {"agree": 6, "disagree": 0}}, "HSE06-D3(BJ) against r²SCAN+rVV10": {"on_each_member's_sign": {"agree": 4, "disagree": 0}, "on_each_pair's_order": {"agree": 6, "disagree": 0}, "mean_difference": -0.005, "mean_absolute_difference_as_percent_of_the_mean_size": 5.1, "mean_absolute_difference_in_changes_between_members_as_percent_of_their_mean_size": 19.3}, "rev-vdW-DF2 against r²SCAN+rVV10": {"on_each_member's_sign": {"agree": 4, "disagree": 0}, "on_each_pair's_order": {"agree": 6, "disagree": 0}, "mean_difference": 0.43, "mean_absolute_difference_as_percent_of_the_mean_size": 20.9, "mean_absolute_difference_in_changes_between_members_as_percent_of_their_mean_size": 13.6}, "ωB97M-V against r²SCAN+rVV10": {"on_each_member's_sign": {"agree": 4, "disagree": 0}, "on_each_pair's_order": {"agree": 6, "disagree": 0}, "mean_difference": 0.0325, "mean_absolute_difference_as_percent_of_the_mean_size": 1.6, "mean_absolute_difference_in_changes_between_members_as_percent_of_their_mean_size": 3.4}, "RPBE against r²SCAN+rVV10": {"on_each_member's_sign": {"agree": 3, "disagree": 0, "too_close_to_tell": 1}, "on_each_pair's_order": {"agree": 6, "disagree": 0}, "mean_difference": 1.67, "mean_absolute_difference_as_percent_of_the_mean_size": 81.4, "mean_absolute_difference_in_changes_between_members_as_percent_of_their_mean_size": 61.6}}}]}